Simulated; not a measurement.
{"material": "amorphous SiO₂/largely crystalline HfO₂ with an oxide layer of 75% Pr and 25% P", "family": "dipole layers between amorphous silica and largely crystalline hafnia", "design": {"dopant": "Pr", "codopant": "P", "share": 25}, "added_cations_1e14_per_cm2": {"P": 1.81, "Pr": 5.44}, "method": "Learned potentials made this structure. NEP89 quenched the two films, and PET-MAD relaxed them, and then, with every mass set to 25 u, melted the middle of the stack at 5000 K, held it at 3200 K for 4.5 ps, cooled it to 1400 K in 9 ps and then to 100 K, and relaxed it. r²SCAN in our DFT code at 500 eV (PAW, Γ point, dipole correction) then relaxed it for up to 12 steps, towards 0.12 eV/Å. Atoms tagged 0 stayed where the potentials put them, and those tagged 2 moved as one body. The undoped stacks' and crystalline oxides' values were calculated beforehand in our DFT code, with the same PAW files. A threshold shift is the vacuum step of a blank, which is the same stack with a layer of HfO₂, less this stack's. The learned potential is poor for open 4f shells, so it melted La in place of Pr, and only the DFT relaxation tells the two apart. There Pr is trivalent, with its 4f electrons held in the core, so their levels are left out of the gap. In trials with P alone, no chain of bonds joined the silica to the hafnia in 3 of 16 cells. The shift of such a cell is that of two separate faces with the oxide between them, and not of a bonded gate stack.", "check_against_measurements": "This method missed its check: for six elements, differences between mean shifts were 0.32 V off, where 0.25 was allowed and predicting no change gives 0.44. That supports a large change's direction, and not its size. The other quantities are unchecked. No measured shift was compared for P. No measured shift was compared for Pr.", "limits": "There is no silicon channel, gate metal or fixed charge, and the layer was put at the interface by hand. The potentials have no explicit long-range electrostatics. PET-MAD's energies favour large dipoles more than r²SCAN's do, so it probably exaggerates differences between layers. The slab's free faces can set its gap. The melt's height is fixed by an assumed volume for each oxide, which the added thickness mostly repeats.", "note": "This is one small glass. Its step scatters from glass to glass by 0.6 to 1.2 V, depending on the layer, so only the mean of many is a prediction. A state's shares are as our DFT code divides it among the atoms, and another division would give other shares.", "caution": "Some of these results are doubtful; see the notes after them.", "zero_of_the_shifts": "The blank only adds HfO₂ to HfO₂, which should shift nothing, yet its vacuum step lies 0.26 ± 0.05 V from that of the stack with no layer, for an unknown cause. So the zero of these shifts is unsure by about that much, and those from the blank were mostly more negative than the measured ones.", "threshold_shift_of_all_cells_V": {"mean": -0.484, "standard_error": 0.085, "cells": 127, "mean_from_the_stack_with_no_layer": -0.223}, "r2SCAN": {"vacuum_step_hafnia_less_silica_eV": -1.023, "slab_gap_eV": 4.279, "highest_filled_state_shares": {"O": 0.94, "Si": 0.0, "Hf": 0.05, "Pr": 0.01, "P": 0.0}, "lowest_empty_state_shares": {"O": 0.47, "Si": 0.01, "Hf": 0.4, "Pr": 0.12, "P": 0.0}, "threshold_shift_V": 0.107, "largest_force_left_eV_per_angstrom": 0.114, "dopants": {"P": {"effective_coordination_number": 3.97, "oxygen_bond_angstrom": 1.543, "share_of_its_oxygens_on_Si": 0.0, "share_of_its_oxygens_on_Hf": 0.38}, "Pr": {"effective_coordination_number": 4.76, "oxygen_bond_angstrom": 2.369, "share_of_its_oxygens_on_Si": 0.35, "share_of_its_oxygens_on_Hf": 0.4}}, "Si_O_Si_bridges": 44, "oxygens_on_one_Si": 8, "O_O_bonds": 0}, "structure_from_the_learned_potentials": {"cell_angstrom": [10.5, 10.5, 30.0], "elements": "O O O O O O O O O O Si O O Si O Si O Si Si Si O O Si O Si Si O O O O O O O O O Si Si Si Si O O O O Si Si Si Si O O O O O O Si O Si Si Si O Si Si O O O Si O O O O O O O O O Hf O O Hf O O O O Hf Hf O Hf Hf O O O O O O O Hf Hf Hf O O O Hf O O O O Hf O O O O O Hf Hf O O O O Hf O O O Hf Hf O O Hf Hf O O O Hf O Hf O O Hf Hf O Hf O Hf O O O Pr P Pr O O P O O O Pr O O O Pr O Pr O Pr O O O O", "tags": "1111110101100110011011001100011111101000000011001010110101000101010000002122121222221111211211111221122111122212122222112121221122222111112122111111111111111111111111", "positions_angstrom": [[1.944, 5.163, 12.063], [4.129, 6.7, 12.708], [9.335, 10.089, 10.813], [1.251, 0.454, 10.119], [10.083, 4.861, 10.981], [0.178, 4.0, 13.571], [4.453, 9.65, 6.816], [10.028, 0.463, 13.257], [8.537, 1.467, 6.367], [8.505, 6.891, 10.93], [3.538, 5.399, 11.858], [7.376, 3.233, 5.054], [0.946, 4.693, 7.056], [3.859, 2.432, 12.331], [5.813, 10.448, 10.534], [6.876, 3.673, 8.977], [5.668, 2.308, 6.579], [5.896, 0.128, 12.133], [1.686, 2.025, 10.295], [7.638, 4.477, 6.095], [7.583, 4.641, 10.045], [6.953, 2.122, 9.495], [7.037, 1.801, 5.839], [3.736, 7.984, 8.875], [1.939, 4.595, 17.47], [10.344, 10.279, 9.588], [4.227, 7.091, 6.468], [0.634, 2.072, 6.647], [2.06, 8.692, 6.949], [1.634, 7.889, 14.225], [4.27, 4.022, 12.317], [3.862, 5.74, 10.296], [7.436, 0.187, 12.601], [0.791, 2.689, 11.45], [9.044, 6.122, 13.483], [10.15, 5.696, 7.08], [8.327, 7.156, 12.549], [1.544, 3.213, 7.385], [5.978, 0.838, 9.226], [6.539, 0.26, 5.462], [0.088, 8.867, 8.781], [5.784, 6.479, 8.444], [7.687, 3.846, 7.593], [4.573, 2.698, 7.705], [5.363, 7.722, 12.318], [4.723, 6.918, 9.576], [0.469, 8.68, 7.199], [9.09, 5.178, 5.954], [5.555, 7.659, 10.726], [5.279, 3.87, 8.62], [5.085, 9.298, 12.718], [10.352, 9.984, 6.424], [3.189, 2.06, 10.89], [8.965, 10.144, 12.402], [9.738, 0.863, 8.554], [0.593, 4.185, 12.041], [5.798, 6.813, 6.837], [8.942, 5.563, 10.096], [4.536, 1.378, 8.661], [9.944, 0.983, 6.954], [3.575, 8.362, 7.286], [6.742, 7.256, 12.985], [6.461, 5.6, 6.008], [2.917, 2.04, 13.561], [6.073, 9.755, 6.679], [1.448, 4.876, 19.063], [9.519, 5.755, 8.573], [6.605, 8.215, 6.527], [3.15, 3.108, 7.044], [6.627, 10.364, 8.094], [1.504, 2.949, 8.973], [10.481, 7.232, 6.682], [4.641, 1.266, 23.129], [7.8, 5.271, 18.996], [1.139, 7.987, 24.518], [1.136, 9.241, 22.935], [9.374, 6.512, 16.635], [6.388, 5.402, 23.418], [0.572, 4.398, 16.614], [1.141, 6.516, 23.13], [6.387, 4.028, 24.888], [8.135, 9.243, 22.935], [9.888, 5.404, 23.418], [4.64, 2.735, 24.52], [4.435, 7.704, 19.009], [0.909, 3.929, 20.86], [10.001, 1.319, 19.716], [0.994, 10.239, 19.478], [8.138, 6.518, 23.128], [6.371, 1.5, 17.566], [4.318, 2.218, 19.893], [1.142, 3.99, 22.938], [6.332, 7.877, 20.819], [6.25, 10.384, 21.23], [3.077, 6.207, 19.466], [0.908, 8.916, 20.932], [2.82, 0.846, 19.512], [2.89, 1.588, 24.946], [2.888, 4.029, 24.896], [9.781, 7.932, 20.71], [8.288, 4.086, 20.718], [9.884, 1.589, 24.945], [2.89, 6.839, 24.946], [6.488, 5.139, 21.337], [9.799, 2.63, 21.288], [6.41, 6.751, 19.008], [0.376, 9.38, 16.759], [6.388, 9.279, 24.893], [8.139, 1.271, 23.12], [4.639, 6.518, 23.126], [2.962, 10.352, 21.27], [9.886, 0.153, 23.419], [4.93, 3.912, 20.841], [6.387, 6.837, 24.945], [9.888, 6.839, 24.944], [4.644, 9.242, 22.933], [4.636, 3.99, 22.937], [2.888, 0.153, 23.418], [2.612, 7.75, 20.712], [7.841, 8.246, 18.87], [1.138, 1.266, 23.135], [4.607, 8.944, 20.768], [4.64, 7.987, 24.518], [4.617, 10.249, 19.175], [2.889, 9.28, 24.887], [8.138, 2.737, 24.514], [6.196, 1.099, 19.548], [6.701, 2.754, 20.532], [8.139, 3.995, 22.932], [6.393, 1.586, 24.943], [8.138, 7.988, 24.519], [9.887, 4.031, 24.889], [6.391, 0.15, 23.417], [9.92, 5.227, 21.272], [1.473, 2.243, 19.941], [9.123, 4.684, 17.478], [8.136, 9.103, 20.709], [9.843, 10.418, 21.341], [1.138, 2.739, 24.522], [8.155, 0.367, 19.468], [2.889, 5.401, 23.423], [9.883, 9.28, 24.89], [9.403, 3.304, 19.028], [2.922, 4.885, 21.188], [8.332, 8.527, 16.706], [6.695, 0.75, 16.234], [3.683, 1.746, 15.737], [3.549, 9.938, 15.213], [2.399, 0.369, 17.514], [0.932, 0.276, 16.901], [2.671, 6.107, 17.374], [10.481, 1.262, 17.603], [8.977, 8.61, 12.92], [0.365, 6.17, 14.782], [6.221, 7.147, 17.072], [8.193, 0.567, 15.964], [5.201, 1.531, 12.471], [1.905, 9.885, 13.643], [1.174, 0.929, 15.493], [9.703, 2.268, 14.914], [4.801, 5.194, 19.315], [4.251, 8.317, 16.6], [2.943, 3.396, 17.208], [5.966, 1.497, 15.142], [6.17, 9.795, 16.434], [8.398, 3.66, 16.085]]}, "structure_after_r2SCAN": {"cell_angstrom": [10.5, 10.5, 30.0], "elements": "O O O O O O O O O O Si O O Si O Si O Si Si Si O O Si O Si Si O O O O O O O O O Si Si Si Si O O O O Si Si Si Si O O O O O O Si O Si Si Si O Si Si O O O Si O O O O O O O O O Hf O O Hf O O O O Hf Hf O Hf Hf O O O O O O O Hf Hf Hf O O O Hf O O O O Hf O O O O O Hf Hf O O O O Hf O O O Hf Hf O O Hf Hf O O O Hf O Hf O O Hf Hf O Hf O Hf O O O Pr P Pr O O P O O O Pr O O O Pr O Pr O Pr O O O O", "tags": "1111110101100110011011001100011111101000000011001010110101000101010000002122121222221111211211111221122111122212122222112121221122222111112122111111111111111111111111", "positions_angstrom": [[1.97, 5.191, 12.028], [4.176, 6.669, 12.707], [9.39, 10.132, 10.861], [1.268, 0.475, 10.092], [10.093, 4.876, 10.982], [0.219, 4.074, 13.579], [4.453, 9.65, 6.816], [9.935, 0.505, 13.381], [8.537, 1.467, 6.367], [8.498, 6.914, 10.9], [3.572, 5.386, 11.854], [7.376, 3.233, 5.054], [0.946, 4.693, 7.056], [3.88, 2.401, 12.326], [5.818, 10.439, 10.529], [6.876, 3.673, 8.977], [5.668, 2.308, 6.579], [5.884, 0.108, 12.128], [1.7, 2.037, 10.303], [7.638, 4.477, 6.095], [7.593, 4.636, 10.045], [6.953, 2.121, 9.49], [7.037, 1.801, 5.839], [3.736, 7.984, 8.875], [2.104, 5.058, 17.512], [10.361, 10.289, 9.595], [4.227, 7.091, 6.468], [0.634, 2.072, 6.647], [2.06, 8.692, 6.949], [1.712, 7.94, 14.451], [4.27, 4.001, 12.342], [3.901, 5.724, 10.293], [7.424, 0.098, 12.613], [0.811, 2.712, 11.464], [8.974, 6.063, 13.422], [10.15, 5.696, 7.08], [8.328, 7.164, 12.523], [1.544, 3.213, 7.385], [5.978, 0.838, 9.226], [6.539, 0.26, 5.462], [0.088, 8.867, 8.781], [5.784, 6.479, 8.444], [7.687, 3.846, 7.593], [4.573, 2.698, 7.705], [5.351, 7.747, 12.314], [4.729, 6.926, 9.58], [0.469, 8.68, 7.199], [9.09, 5.178, 5.954], [5.545, 7.69, 10.722], [5.279, 3.87, 8.62], [5.041, 9.312, 12.732], [10.352, 9.984, 6.424], [3.211, 2.075, 10.877], [8.979, 10.132, 12.442], [9.738, 0.863, 8.554], [0.624, 4.22, 12.037], [5.798, 6.813, 6.837], [8.946, 5.569, 10.097], [4.536, 1.378, 8.661], [9.944, 0.983, 6.954], [3.575, 8.362, 7.286], [6.76, 7.354, 12.962], [6.461, 5.6, 6.008], [2.946, 1.976, 13.55], [6.073, 9.755, 6.679], [1.672, 5.18, 19.136], [9.519, 5.755, 8.573], [6.605, 8.215, 6.527], [3.15, 3.108, 7.044], [6.627, 10.364, 8.094], [1.504, 2.949, 8.973], [10.481, 7.232, 6.682], [4.688, 1.627, 23.249], [7.886, 5.615, 19.088], [1.186, 8.348, 24.638], [1.184, 9.602, 23.055], [9.386, 6.853, 16.61], [6.435, 5.763, 23.538], [0.698, 4.919, 16.725], [1.188, 6.876, 23.251], [6.434, 4.388, 25.008], [8.182, 9.604, 23.056], [9.936, 5.765, 23.538], [4.688, 3.096, 24.64], [4.542, 8.07, 19.119], [0.923, 4.315, 20.916], [10.063, 1.686, 19.878], [1.055, 10.576, 19.551], [8.185, 6.879, 23.248], [6.319, 1.697, 17.628], [4.368, 2.585, 20.024], [1.189, 4.35, 23.058], [6.406, 8.266, 20.948], [6.284, 10.777, 21.345], [3.18, 6.577, 19.618], [0.982, 9.29, 21.047], [2.874, 1.216, 19.644], [2.938, 1.949, 25.066], [2.936, 4.39, 25.017], [9.847, 8.314, 20.843], [8.349, 4.476, 20.843], [9.931, 1.95, 25.066], [2.938, 7.2, 25.066], [6.547, 5.511, 21.457], [9.789, 2.998, 21.424], [6.497, 7.102, 19.137], [0.501, 9.961, 16.626], [6.435, 9.64, 25.014], [8.186, 1.632, 23.24], [4.686, 6.878, 23.247], [2.994, 10.709, 21.399], [9.934, 0.514, 23.539], [4.993, 4.273, 20.96], [6.435, 7.197, 25.065], [9.936, 7.2, 25.064], [4.692, 9.603, 23.053], [4.683, 4.351, 23.057], [2.936, 0.514, 23.538], [2.698, 8.133, 20.836], [7.937, 8.599, 19.003], [1.185, 1.626, 23.255], [4.663, 9.313, 20.891], [4.688, 8.348, 24.638], [4.637, 10.61, 19.301], [2.936, 9.641, 25.007], [8.186, 3.098, 24.634], [6.234, 1.461, 19.654], [6.768, 3.159, 20.544], [8.186, 4.356, 23.052], [6.44, 1.947, 25.063], [8.185, 8.348, 24.639], [9.934, 4.391, 25.01], [6.438, 0.511, 23.538], [9.966, 5.621, 21.414], [1.523, 2.557, 20.191], [9.241, 5.07, 17.581], [8.2, 9.475, 20.834], [9.926, 10.787, 21.461], [1.186, 3.1, 24.643], [8.202, 0.752, 19.609], [2.937, 5.762, 23.543], [9.931, 9.641, 25.011], [9.73, 3.853, 19.239], [2.984, 5.275, 21.318], [8.359, 8.867, 16.834], [6.667, 0.972, 16.291], [3.69, 2.1, 15.758], [3.451, 10.269, 15.57], [2.338, 1.081, 17.625], [0.913, 0.886, 16.983], [2.807, 6.583, 17.524], [10.367, 1.67, 17.769], [9.078, 8.578, 12.918], [0.281, 6.287, 14.763], [6.359, 7.436, 17.199], [8.18, 0.819, 16.059], [5.255, 1.546, 12.451], [1.699, 10.083, 14.157], [1.098, 1.628, 15.611], [9.5, 2.495, 14.837], [4.892, 5.56, 19.445], [4.288, 8.485, 16.704], [3.125, 3.93, 17.084], [5.981, 1.75, 15.193], [6.184, 10.006, 16.439], [8.538, 3.949, 16.255]]}, "notes_on_the_results": {"known_limit": "Where our DFT code holds a lanthanide's 4f shell in the core, it uses pslibrary's PAW files with an added f projector. That projector was set by agreement with VASP, so a repeat in VASP isn't wholly independent. "}, "run_times": ["melt and quench of 2 cells with the learned potential PET-MAD, 64 runs (166 atoms): 2,110 to 5,185 s each on 4 vCPUs (AMD EPYC, Intel Xeon).", "r²SCAN relaxation in our DFT code, 127 runs (166 atoms): 153 to 1,042 s each on 16 vCPUs (AMD EPYC, Intel Xeon).", "HSE06 single point in our DFT code, 4 runs (166 atoms): 473 to 722 s each on 16 vCPUs (AMD EPYC)."]}